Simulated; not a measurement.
{"formula": "Eu2RuH6", "space_group": "Fm-3m", "property": "electric field gradients and quadrupole couplings", "method": {"name": "r²SCAN", "program": "dft", "known_error": "In our tests on 74 crystals, none a known magnet or with a U, 83 quadrupole couplings lay typically 10% from the measured ones, but small ones can be far off, and in four salts with nearly degenerate d orbitals Fe's Mössbauer splittings were mostly 1.6 to 3 times too large."}, "notes": ["The gradients are for atoms at rest. Vzz is the tensor's principal value of largest size. A coupling is the size of eQVzz/h, for the isotope's tabulated quadrupole moment Q (Stone, IAEA, INDC(NDS)-0833, 2021).", "Spin–orbit coupling is left out, which can move the gradients at and beside Eu. In our tests it moved some heavy elements' by next to nothing, and Bi's in Bi₂Se₃ by over half.", "The gradients are those of the magnetic state, whose order, uneven filling of the orbitals or slight distortion can give a site a gradient or an asymmetry that the structure's symmetry forbids. Where it makes a site's atoms differ, the largest is given. An NQR line leaves out the hyperfine field of that order, which would split it.", "Our tests had no ²H.", "The remaining notes are on the crystal's structure and ground state.", "r²SCAN can make the volume of a compound of divalent Eu 5% too small.", "r²SCAN puts europium's filled 4f states too high, so the real gap may be much wider than r²SCAN's.", "r²SCAN can choose the wrong magnetic order, or give one to a crystal that really has none."], "values": {"sites": {"Eu": {"Vzz_1e21_V_per_m2": 0.0}, "Ru": {"Vzz_1e21_V_per_m2": 0.0}, "H": {"Vzz_1e21_V_per_m2": 0.8, "asymmetry": 0.0, "Vzz_axis": "along ⟨100⟩ (towards a neighbouring Ru)", "isotope": "2H", "quadrupole_coupling_size_MHz": 0.056, "highest_NQR_line_MHz": 0.042}}}, "structure": {"cell": {"a": 7.469}, "sites": [["Eu", "8c", 0.25, 0.25, 0.25], ["Ru", "4a", 0, 0, 0], ["H", "24e", 0.2303, 0, 0]], "relaxed_in": "r²SCAN", "starting_structure": "a calculated one from the Materials Project"}, "ground_state": {"method": "r²SCAN", "program": "dft", "energy_above_hull_meV_per_atom": 0, "magnetic_order": "ferromagnetic"}, "notes_on_the_results": {"notes": ["Among the atoms of H, Vzz lies along 3 different directions."]}, "run_times": {"this_property": ["r²SCAN single point with electric field gradients (9 atoms, 8×8×8 k-mesh, spin-polarised): 19 s on 4 vCPUs (AMD EPYC)."]}}